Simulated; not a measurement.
{"formula": "Sc11Nb3O24", "space_group": "P1", "property": "point defect", "of": {"defect": "Sc on Nb's site", "site": ["Nb", "1a", 0.7535, 0.7491, 0.7492]}, "method": {"name": "HSE06 supercell at one k-point, with the atoms held where r²SCAN left them after a search in PBEsol, and corrected for its size", "program": "VASP 6.6.1, with our DFT code for the band gap and the permittivities, and pydefect 0.10.1 for the correction", "known_error": "This sort of defect wasn't checked systematically, but donors' levels deeper than 0.1 eV were 0.3 eV from measured ones on average, and anion vacancies' 0.5 eV; it binds localised holes less deeply than our study in r²SCAN, by up to 2 eV in the widest gaps."}, "notes": ["This Sc has no valence electron left to give once the defect's charge is −2, so at 0 the further holes are on the host's atoms. Only the nearest neighbours are listed, so longer bonds may be left out.", "In such a compound of Nb, HSE06's gap may be too wide as well as too narrow, and the levels' depths err with it.", "The remaining notes are on the crystal's structure and ground state.", "In a wide-gap oxide of Ti, V, Nb, Ta, Mo or W, the gap in r²SCAN is typically 0 to 15% below the measured edge of absorption, by our tests."], "caution": "Some of these results are doubtful; see the notes after them.", "values": {"host_band_gap_eV": 4.52, "stable_charges": null, "transition_levels": [{"charges": "0/-2", "above_valence_band_eV": null, "below_conduction_band_eV": null}]}, "structure": {"cell": {"a": 6.071, "b": 6.115, "c": 23.563, "alpha": 92.93, "beta": 92.93, "gamma": 99.26}, "sites": [["Sc", "1a", 0, 0, 0], ["Sc", "1a", 0.0055, 0.8263, 0.1546], ["Sc", "1a", 0.0232, 0.6618, 0.3032], ["Sc", "1a", 0.0427, 0.3941, 0.5692], ["Sc", "1a", 0.0479, 0.1536, 0.8674], ["Sc", "1a", 0.2276, 0.7498, 0.687], ["Sc", "1a", 0.234, 0.5146, 0.9823], ["Sc", "1a", 0.2733, 0.8998, 0.5533], ["Sc", "1a", 0.2733, 0.4138, 0.1175], ["Sc", "1a", 0.3013, 0.6387, 0.8267], ["Sc", "1a", 0.477, 0.0064, 0.9364], ["Sc", "1a", 0.4869, 0.7766, 0.2312], ["Sc", "1a", 0.5118, 0.5088, 0.4986], ["Sc", "1a", 0.5145, 0.1569, 0.8043], ["Sc", "1a", 0.5517, 0.6571, 0.3664], ["Sc", "1a", 0.7315, 0.2608, 0.1857], ["Sc", "1a", 0.7381, 0.0229, 0.4815], ["Sc", "1a", 0.7719, 0.4114, 0.0548], ["Sc", "1a", 0.8048, 0.1451, 0.326], ["Sc", "1a", 0.8108, 0.91, 0.6149], ["Sc", "1a", 0.9805, 0.5099, 0.4354], ["Sc", "1a", 0.9827, 0.2716, 0.7312], ["Nb", "1a", 0.2561, 0.2452, 0.2491], ["Nb", "1a", 0.2724, 0.0849, 0.404], ["Nb", "1a", 0.5113, 0.3189, 0.6517], ["Nb", "1a", 0.5437, 0.8928, 0.0755], ["Nb", "1a", 0.7535, 0.7491, 0.7492], ["Nb", "1a", 0.7675, 0.5817, 0.9041], ["O", "1a", 0.0245, 0.6197, 0.7584], ["O", "1a", 0.0499, 0.5076, 0.8791], ["O", "1a", 0.0536, 0.7042, 0.608], ["O", "1a", 0.0845, 0.3039, 0.0453], ["O", "1a", 0.1282, 0.1694, 0.172], ["O", "1a", 0.1532, 0.1177, 0.3217], ["O", "1a", 0.1628, 0.7614, 0.3865], ["O", "1a", 0.1593, 0.8335, 0.2342], ["O", "1a", 0.1938, 0.6028, 0.5061], ["O", "1a", 0.2252, 0.2024, 0.946], ["O", "1a", 0.2327, 0.407, 0.6796], ["O", "1a", 0.2357, 0.3003, 0.7982], ["O", "1a", 0.2945, 0.865, 0.0103], ["O", "1a", 0.2966, 0.9541, 0.8564], ["O", "1a", 0.3054, 0.7625, 0.1238], ["O", "1a", 0.3386, 0.536, 0.2941], ["O", "1a", 0.3734, 0.4078, 0.4135], ["O", "1a", 0.388, 0.0683, 0.4811], ["O", "1a", 0.4028, 0.0089, 0.6422], ["O", "1a", 0.4027, 0.3687, 0.5769], ["O", "1a", 0.4438, 0.8414, 0.7572], ["O", "1a", 0.4663, 0.6496, 0.9218], ["O", "1a", 0.4731, 0.4564, 0.1962], ["O", "1a", 0.4883, 0.555, 0.0481], ["O", "1a", 0.5304, 0.1952, 0.1043], ["O", "1a", 0.5327, 0.1291, 0.2585], ["O", "1a", 0.5559, 0.0115, 0.3788], ["O", "1a", 0.5919, 0.8156, 0.5481], ["O", "1a", 0.6299, 0.6677, 0.6707], ["O", "1a", 0.6456, 0.3273, 0.7331], ["O", "1a", 0.6525, 0.6142, 0.822], ["O", "1a", 0.6539, 0.2591, 0.8876], ["O", "1a", 0.6823, 0.0989, 0.0081], ["O", "1a", 0.6976, 0.9175, 0.1693], ["O", "1a", 0.7291, 0.71, 0.446], ["O", "1a", 0.7413, 0.8057, 0.296], ["O", "1a", 0.791, 0.3635, 0.505], ["O", "1a", 0.8019, 0.4606, 0.3561], ["O", "1a", 0.8102, 0.2613, 0.632], ["O", "1a", 0.8316, 0.0376, 0.7946], ["O", "1a", 0.852, 0.8461, 0.0719], ["O", "1a", 0.8632, 0.9067, 0.9145], ["O", "1a", 0.8897, 0.568, 0.9808], ["O", "1a", 0.9134, 0.488, 0.1365], ["O", "1a", 0.9455, 0.3479, 0.2563], ["O", "1a", 0.9725, 0.1528, 0.421], ["O", "1a", 0.9734, 0.9499, 0.6994], ["O", "1a", 0.998, 0.0534, 0.5482]], "relaxed_in": "r²SCAN", "starting_structure": "a calculated one from the Materials Project"}, "ground_state": {"method": "r²SCAN", "program": "our DFT code", "energy_above_hull_meV_per_atom": 12, "magnetic_order": "none"}, "notes_on_the_results": {"notes": ["Charges from 0 to −2 were calculated, in a supercell of 228 atoms whose images lie 9.3 Å apart. There, at one mean-value k-point, away from Γ, VASP relaxed eleven defect structures with PBEsol, and then, with r²SCAN, the best at each charge that the defect held. A relaxation stops, often at its first step in the second functional, once it is predicted to gain under 4 meV more in the first or 8 meV in the second, and that gain is counted. One that runs out of steps may have up to 50 meV left. The size correction (after Kumagai and Oba) uses a static permittivity of 24 to 32 by axis. Of three sites it is on the one that is lowest at a charge of −2, by 0.65 and 0.66 eV in PBEsol. Its other charges were started only there, and on another site its levels may differ. Of the six sites that Nb has, only three were calculated.", "VASP then ran HSE06 on three of the defect's structures and on the perfect cell, with the atoms held. Those are the states that were stable in r²SCAN or might become so, with any other spin that lay lowest in PBEsol but that neither of the two could hold, and the hybrid hasn't tested any other charge. The valence-band top is the perfect cell's highest level, moved by r²SCAN's step from its k-point to the true top, and the gap of 4.5 eV is HSE06's by our DFT code.", "The study in r²SCAN has these doubts. A hole traps itself beside it by 0.71 eV, and in the perfect crystal by 0.74 eV, so the defect hardly binds it, and the energy and levels at a charge of −1 aren't counted. The hybrid ran only on its structures, so a level beside a charge of −1 isn't settled here either.", "As the Fermi level rises through the gap, the defect's charge seems to go from 0 to −2. (0/−2) isn't settled, and came out 0.79 eV above the valence-band top and 3.73 eV below the conduction-band bottom. It takes more than one electron at once (negative U), and there the charge −1 lies 0.15 eV higher. No positive state was found to be stable in the gap.", "Counting from the valence-band top, the study from r²SCAN's energies, in the same gap, has (0/−1) at 0.54 eV; (−1/−2) at 0.71 eV. That study's energy at a charge of −1 isn't plain r²SCAN's, whose self-interaction tends to spread a carrier. The trapped hole's energy is taken from its orbital, as calculated in the same structure without that carrier. Not all of that study's levels are settled.", "At a charge of −2, it has 6 O at 2.05 to 2.16 Å, where Nb had 6 O at 1.94 to 2.11 Å. At a charge of 0, it has 6 O at 2.04 to 2.09 Å, where Nb had 6 O at 1.94 to 2.11 Å, and 2 O atoms have moved 0.7 to 0.8 Å off their sites, and two O have formed a bond of 1.49 Å.", "With self-interaction taken out, the study in r²SCAN traps a hole 0.71 eV from the valence-band top, at a charge of −1. Methods can differ by half an eV or more on such a carrier, even on one structure.", "Where Sc has a partly filled d or f shell, its levels are less sure, since its structures and spins come from semilocal functionals, and a hybrid too can misplace such a shell. No run was made at a positive charge, since the search stops where PBEsol shows no level of the defect's own for more holes, so such a state isn't ruled out.", "Another form of this crystal is 4 meV per atom lower, so this one may be unstable to a distortion that this supercell can't hold."]}, "run_times": {"this_property": ["Our DFT code, r²SCAN single point (76 atoms, 16 k-points): 23 s on 16 vCPUs (AMD EPYC).", "Our DFT code, HSE06 single point with band energies (76 atoms, 9 k-points, bands at 4 k-points): 12 min on 32 vCPUs (AMD EPYC).", "Our DFT code, r²SCAN single point with band energies (76 atoms, 30 k-points, bands at 4 k-points): 50 s on 16 vCPUs (AMD EPYC).", "Our DFT code, r²SCAN DFPT Γ-point phonons, permittivity and Born charges with their ground state (76 atoms, 16 k-points, further k-points of its own for the field's response): 90 min on 16 vCPUs (AMD EPYC).", "pydefect, finite-size charge corrections, 21 runs: 3 to 11 s each on 4 vCPUs, summing to 1.9 min.", "Its runs, timed or not, include those on the perfect crystal, and the semilocal search for the defect's structures."]}}